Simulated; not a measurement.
{"material": "YNi₃ on InAlP₂(001)", "family": "metallic compounds on III–V and II–VI semiconductors", "design": {"semiconductor": "InAlP2", "face": "(001)", "contact": "YNi3"}, "name": "YNi₃ on InAlP₂(001)", "semiconductor": "InAlP2", "semiconductor_face": "(001)", "contact": "YNi3", "contact_structure": "relaxed from COD 2310248", "contact_space_group": "R-3m", "spin": "none, so any magnetic order is left out", "terminating_element": null, "segregated_element": null, "method": "Periodic cells of alternating semiconductor and contact, each with two interfaces and its own orientation of the contact, which takes the strain. The learned potential PET-MAD chose each cell's endings and arrangement. Our DFT code then relaxed all but the semiconductor's middle in r²SCAN (PAW, 480 eV). A barrier joins r²SCAN's Fermi level to the bulk's HSE06 band edges through the electrostatic potential in that middle, with spin–orbit coupling in the valence edge. It and the interface energy are means of the cell's two interfaces. The interface energy is against the bulk semiconductor and the strained contact, whose strain energy is the learned potential's, at the chemical potentials given, which are in the middle of any range that is left free, and against the pure element for any added atoms. That with no reservoir has each cell at the potentials that favour it least, of those that the two crystals allow with the difference between the two mixed elements held as given. A relaxation has settled once its forces are under 0.12 eV/Å and the next step promises under 0.03 eV, or once they are under 0.35 eV/Å and two steps have gained under 0.03 eV.", "check_against_measurements": {"summary": "This method failed its comparison with measurements on such contacts. Against 47 published barriers of cleanly laid contacts on III–V crystals, nearly all pure metals and two on an antimony-covered face, it was 0.30 eV off (root mean square), and 0.19 eV too low on average. The difference between two contacts on one crystal was 0.22 eV off, which is worse than the 0.17 eV of predicting none, though the difference between two semiconductors under one metal did beat that. These compounds, the ordered alloys and interface energies are unchecked. So these values are this method's, and aren't known to be a real contact's.", "properties": {}}, "notes": ["every interface is clean and at 0 K; the search lets the outer 3 to 4 Å of each crystal mix, which for a reactive metal can take up most or all of the contact, as that may be only 11 Å thick", "the search is short and can miss the lowest arrangement, and the barriers have no image lowering or band bending", "the k-mesh is shifted to leave out the zone's centre, so states at a band's very edge aren't sampled; a negative barrier means that the Fermi level lies in the band, and its size is rough", "VASP supplied the band edges' small steps from the k-mesh to the true extrema, and the spin–orbit shift", "the two mixed elements' chemical potentials differ as the energies of formation of InP and AlP do, or as nearly as the contact allows", "InAlP₂ is an ordered crystal, which stands for the alloy with equal parts"], "caution": "Some of these results are doubtful; see the notes after them.", "electron_barrier_eV": 0.73, "hole_barrier_eV": 1.51, "hse06_band_gap_eV": 2.23, "interface_energy_J_per_m2": -0.64, "interface_energy_with_no_reservoir_J_per_m2": -0.12, "values_are": "means over the cells", "cells_without_a_result": 0, "barrier_standard_error_eV": 0.14, "barrier_standard_error_is": "from the 0.14 eV by which such a contact's cells usually scatter", "chemical_potentials_against_the_elements_eV": {"In": -0.36, "Al": -1.1, "P": -0.36, "Y": -0.72, "Ni": -0.24}, "cells": [{"contact_face": "(0001)", "contact_strains_percent": [-2.4, -6.0], "area_angstrom2": 96.6, "formula": "Al23In24Ni94P55Y36", "electron_barrier_eV": 0.73, "hole_barrier_eV": 1.51, "interface_energy_J_per_m2": -0.64, "rough_electron_barriers_at_the_semiconductors_upper_and_lower_faces_from_the_field_in_its_middle_eV": [0.61, 0.84], "k_mesh": [4, 2, 1], "largest_force_eV_per_angstrom": 0.08, "relaxation_settled": true, "thickest_mixed_layer_angstrom": 2.7, "contact_atoms": 130, "contact_atoms_over_3.6_angstrom_from_the_semiconductors": 93, "structure_from_the_learned_potential": {"lattice_angstrom": [[-8.024, 0.0, 0.0], [-4.012, -12.035, 0.0], [-4.731, -3.206, 42.857]], "species": ["Ni", "Ni", "Ni", "Ni", "Ni", "Ni", "Ni", "Ni", "Ni", "Ni", "Ni", "Ni", "Ni", "Ni", "Ni", "P", "Y", "P", "P", "Y", "Y", "Y", "Y", "Ni", "Ni", "Ni", "Ni", "P", "P", "P", "In", "Y", "Y", "In", "In", "In", "In", "In", "P", "P", "P", "P", "P", "P", "Al", "Al", "Al", "Al", "Al", "Al", "P", "P", "P", "P", "P", "P", "In", "In", "In", "In", "In", "In", "P", "P", "P", "P", "P", "P", "Al", "Al", "Al", "Al", "Al", "Al", "P", "P", "P", "P", "P", "P", "In", "In", "In", "In", "In", "In", "P", "P", "P", "P", "P", "P", "Al", "Al", "Al", "Al", "Al", "Al", "P", "P", "P", "P", "P", "P", "In", "In", "In", "In", "In", "In", "P", "P", "P", "P", "P", "P", "Al", "Al", "Al", "Al", "Al", "P", "P", "P", "Y", "P", "Y", "P", "P", "Y", "Y", "Ni", "Ni", "Ni", "Ni", "Ni", "P", "Y", "Y", "Y", "Y", "Y", "Ni", "Ni", "Ni", "Ni", "Ni", "Ni", "Ni", "Ni", "Ni", "Ni", "Ni", "Ni", "Ni", "Ni", "Ni", "Ni", "Ni", "Ni", "Ni", "Ni", "Y", "Y", "Y", "Y", "Y", "Ni", "Ni", "Ni", "Ni", "Ni", "Ni", "Ni", "Ni", "Ni", "Ni", "Ni", "Ni", "Ni", "Ni", "Ni", "Ni", "Ni", "Ni", "Ni", "Ni", "Y", "Y", "Y", "Y", "Y", "Ni", "Ni", "Ni", "Ni", "Ni", "Y", "Y", "Y", "Y", "Y", "Ni", "Ni", "Ni", "Ni", "Ni", "Ni", "Ni", "Ni", "Ni", "Ni", "Ni", "Ni", "Ni", "Ni", "Ni", "Ni", "Ni", "Ni", "Ni", "Ni", "Y", "Y", "Y", "Y", "Y", "Ni", "Ni", "Ni", "Ni", "Ni"], "cartesian_positions_angstrom": [[-10.891, -10.908, -15.016], [-6.839, -1.252, -14.956], [-2.871, -8.499, -14.944], [-2.819, -1.248, -14.942], [-6.837, -10.854, -14.94], [-6.825, -3.634, -14.866], [-4.842, -4.859, -14.852], [-8.907, -7.312, -14.835], [-4.878, -0.051, -14.859], [-2.817, -6.105, -14.798], [-0.803, -2.38, -14.752], [-6.83, -6.05, -14.716], [-4.836, -9.737, -14.772], [-6.865, -8.533, -14.729], [-2.825, -3.593, -14.646], [-7.337, -12.031, -13.22], [-9.329, -9.867, -13.132], [-7.67, -7.254, -13.062], [-3.529, -5.005, -13.053], [-5.142, -2.312, -13.026], [-4.721, -7.646, -13.01], [-0.373, -0.022, -13.019], [-8.662, -4.407, -12.92], [-2.312, -1.933, -12.702], [-5.734, -5.087, -12.63], [-6.516, -10.003, -12.606], [-9.919, -6.858, -12.516], [-6.137, -0.024, -11.212], [-6.661, -3.86, -11.098], [-10.707, -8.28, -11.057], [-5.149, -9.419, -10.507], [-8.009, -8.038, -10.447], [-7.444, -11.956, -10.494], [-1.602, -2.64, -10.356], [-5.68, -6.073, -10.036], [-1.995, -5.54, -10.034], [-6.044, -2.013, -9.538], [-10.162, -10.245, -9.412], [-7.924, -6.116, -8.419], [-3.795, -1.931, -8.405], [-7.845, -10.042, -8.372], [-3.864, -5.916, -8.301], [-8.178, -2.037, -8.255], [-4.245, -10.02, -8.158], [-7.984, -4.077, -7.036], [-3.939, -3.942, -7.018], [-3.97, -7.942, -7.001], [-4.042, -0.007, -6.987], [-7.971, -8.019, -6.984], [-0.143, -0.042, -6.952], [-9.99, -8.033, -5.707], [-1.952, -4.023, -5.702], [-5.976, -8.008, -5.694], [-5.974, -4.002, -5.734], [-10.097, -12.036, -5.737], [-6.106, -12.037, -5.639], [-10.03, -10.03, -4.14], [-2.006, -6.018, -4.14], [-6.018, -10.03, -4.14], [-6.018, -6.018, -4.14], [-6.018, -2.006, -4.14], [-2.006, -2.006, -4.14], [-8.024, -10.03, -2.588], [-8.024, -6.018, -2.588], [-4.012, -10.03, -2.588], [-4.012, -6.018, -2.588], [-4.012, -2.006, -2.588], [-8.024, -2.006, -2.588], [-8.024, -8.024, -1.294], [-8.024, -4.012, -1.294], [-4.012, -8.024, -1.294], [-4.012, -4.012, -1.294], [-8.024, -12.035, -1.294], [0.0, 0.0, -1.294], [-10.03, -8.024, 0.0], [-2.006, -4.012, 0.0], [-6.018, -8.024, 0.0], [-6.018, -4.012, 0.0], [-10.03, -12.035, 0.0], [-6.018, -12.035, 0.0], [-10.03, -10.03, 1.552], [-2.006, -6.018, 1.552], [-6.018, -10.03, 1.552], [-6.018, -6.018, 1.552], [-6.018, -2.006, 1.552], [-2.006, -2.006, 1.552], [-8.024, -10.03, 3.104], [-8.024, -6.018, 3.104], [-4.012, -10.03, 3.104], [-4.012, -6.018, 3.104], [-4.012, -2.006, 3.104], [-8.024, -2.006, 3.104], [-8.024, -8.024, 4.398], [-8.024, -4.012, 4.398], [-4.012, -8.024, 4.398], [-4.012, -4.012, 4.398], [-8.024, -12.035, 4.398], [0.0, 0.0, 4.398], [-10.042, -8.01, 5.625], [-1.976, -3.982, 5.751], [-6.012, -8.055, 5.62], [-6.035, -4.005, 5.721], [-9.998, -12.047, 5.761], [-6.048, -12.053, 5.755], [-6.097, -6.081, 7.161], [-9.999, -6.054, 7.208], [-10.027, -9.953, 7.212], [-6.105, -9.984, 7.232], [-5.968, -2.032, 7.336], [-1.946, -1.995, 7.374], [-4.056, -6.212, 8.66], [-8.074, -9.075, 8.701], [-4.053, -10.03, 8.718], [-8.031, -6.799, 8.719], [-3.966, -2.169, 8.881], [-7.942, -1.994, 8.905], [-3.976, -4.275, 9.906], [-11.904, -11.958, 10.009], [-4.109, -8.108, 10.039], [-8.261, -9.284, 11.07], [-7.571, -6.167, 11.07], [-6.068, -8.11, 11.49], [-5.924, -4.165, 11.496], [-2.179, -4.394, 11.546], [-4.094, -1.653, 11.582], [-9.968, -11.658, 11.554], [-8.192, -2.588, 11.604], [-1.772, -0.151, 11.625], [-10.364, -8.068, 11.672], [-4.199, -10.16, 12.549], [-4.235, -6.003, 12.56], [-9.316, -6.275, 12.683], [-9.409, -9.868, 12.996], [-5.48, -3.281, 13.559], [-5.829, -8.081, 13.684], [-1.356, -0.931, 13.662], [-8.174, -8.06, 13.918], [-7.062, -10.758, 14.003], [-7.107, -5.427, 14.128], [-6.591, -0.718, 14.133], [-2.602, -3.415, 14.189], [-2.916, -8.03, 14.476], [-4.855, -4.461, 15.609], [-4.787, -2.087, 15.606], [-10.888, -10.488, 15.628], [-4.952, -9.335, 15.637], [-4.845, -11.688, 15.63], [-4.956, -6.808, 15.659], [-6.844, -3.207, 15.663], [-8.894, -9.317, 15.674], [-2.825, -0.901, 15.659], [-2.867, -5.641, 15.714], [-8.899, -6.834, 15.736], [-0.775, -2.04, 15.698], [-6.9, -8.073, 15.762], [-8.843, -11.692, 15.834], [-8.856, -4.447, 15.905], [-4.166, -10.472, 17.666], [-8.232, -8.091, 17.742], [-4.187, -5.662, 17.69], [-8.12, -3.201, 17.746], [-4.133, -0.918, 17.699], [-6.835, -0.828, 17.653], [-6.87, -10.49, 17.63], [-2.886, -8.071, 17.771], [-6.873, -5.669, 17.675], [-2.825, -3.274, 17.684], [-5.545, -8.079, 17.712], [-9.591, -5.718, 17.772], [-5.522, -3.258, 17.674], [-1.512, -0.85, 17.689], [-9.591, -10.424, 17.728], [-4.868, -9.283, 19.709], [-8.881, -6.878, 19.757], [-4.863, -4.468, 19.695], [-0.841, -2.049, 19.716], [-8.87, -11.688, 19.684], [-4.862, -11.676, 19.684], [-8.883, -9.28, 19.747], [-4.871, -6.87, 19.715], [-8.869, -4.461, 19.72], [-4.854, -2.061, 19.698], [-10.885, -10.478, 19.756], [-6.872, -8.078, 19.744], [-2.864, -5.671, 19.776], [-6.849, -3.259, 19.755], [-2.844, -0.852, 19.733], [-6.867, -0.844, 21.123], [-6.874, -10.482, 21.13], [-2.876, -8.08, 21.176], [-6.87, -5.675, 21.143], [-2.859, -3.262, 21.134], [-4.214, -10.483, 21.869], [-8.22, -8.078, 21.882], [-4.218, -5.672, 21.867], [-8.207, -3.259, 21.856], [-4.205, -0.852, 21.837], [-5.563, -8.082, 22.63], [-9.566, -5.675, 22.605], [-5.557, -3.262, 22.588], [-1.54, -0.846, 22.585], [-9.57, -10.476, 22.614], [-5.561, -10.482, 23.992], [-9.574, -8.075, 24.016], [-5.568, -5.672, 23.976], [-1.556, -3.26, 23.924], [-5.573, -0.851, 23.934], [-11.583, -11.674, 24.021], [-7.569, -9.27, 24.024], [-3.557, -6.875, 24.019], [-7.565, -4.469, 24.024], [-3.561, -2.05, 23.991], [-3.557, -9.286, 24.038], [-7.569, -6.876, 24.03], [-3.562, -4.476, 23.999], [-7.568, -2.05, 24.004], [-7.569, -11.685, 23.987], [-6.854, -0.798, 25.99], [-6.893, -10.47, 25.972], [-2.892, -8.089, 26.014], [-6.85, -5.735, 26.025], [-2.842, -3.28, 25.933], [-5.588, -3.267, 26.082], [-1.555, -0.837, 26.094], [-9.583, -10.445, 26.178], [-5.553, -8.1, 26.222], [-9.556, -5.687, 26.131], [-4.234, -10.49, 26.055], [-8.213, -8.056, 26.047], [-4.276, -5.698, 26.004], [-8.293, -3.244, 25.955], [-4.313, -0.822, 25.961]]}, "structure_relaxed_in_r2scan": {"lattice_angstrom": [[-8.024, 0.0, 0.0], [-4.012, -12.035, 0.0], [-4.732, -3.201, 42.88]], "species": ["Ni", "Ni", "Ni", "Ni", "Ni", "Ni", "Ni", "Ni", "Ni", "Ni", "Ni", "Ni", "Ni", "Ni", "Ni", "P", "Y", "P", "P", "Y", "Y", "Y", "Y", "Ni", "Ni", "Ni", "Ni", "P", "P", "P", "In", "Y", "Y", "In", "In", "In", "In", "In", "P", "P", "P", "P", "P", "P", "Al", "Al", "Al", "Al", "Al", "Al", "P", "P", "P", "P", "P", "P", "In", "In", "In", "In", "In", "In", "P", "P", "P", "P", "P", "P", "Al", "Al", "Al", "Al", "Al", "Al", "P", "P", "P", "P", "P", "P", "In", "In", "In", "In", "In", "In", "P", "P", "P", "P", "P", "P", "Al", "Al", "Al", "Al", "Al", "Al", "P", "P", "P", "P", "P", "P", "In", "In", "In", "In", "In", "In", "P", "P", "P", "P", "P", "P", "Al", "Al", "Al", "Al", "Al", "P", "P", "P", "Y", "P", "Y", "P", "P", "Y", "Y", "Ni", "Ni", "Ni", "Ni", "Ni", "P", "Y", "Y", "Y", "Y", "Y", "Ni", "Ni", "Ni", "Ni", "Ni", "Ni", "Ni", "Ni", "Ni", "Ni", "Ni", "Ni", "Ni", "Ni", "Ni", "Ni", "Ni", "Ni", "Ni", "Ni", "Y", "Y", "Y", "Y", "Y", "Ni", "Ni", "Ni", "Ni", "Ni", "Ni", "Ni", "Ni", "Ni", "Ni", "Ni", "Ni", "Ni", "Ni", "Ni", "Ni", "Ni", "Ni", "Ni", "Ni", "Y", "Y", "Y", "Y", "Y", "Ni", "Ni", "Ni", "Ni", "Ni", "Y", "Y", "Y", "Y", "Y", "Ni", "Ni", "Ni", "Ni", "Ni", "Ni", "Ni", "Ni", "Ni", "Ni", "Ni", "Ni", "Ni", "Ni", "Ni", "Ni", "Ni", "Ni", "Ni", "Ni", "Y", "Y", "Y", "Y", "Y", "Ni", "Ni", "Ni", "Ni", "Ni"], "cartesian_positions_angstrom": [[-10.882, -10.911, -15.032], [-6.831, -1.255, -14.96], [-2.864, -8.516, -14.98], [-2.812, -1.254, -14.919], [-6.828, -10.86, -14.925], [-6.822, -3.632, -14.89], [-4.849, -4.875, -14.839], [-8.918, -7.307, -14.831], [-4.875, -0.056, -14.84], [-2.831, -6.132, -14.821], [-0.798, -2.379, -14.772], [-6.834, -6.042, -14.723], [-4.834, -9.74, -14.81], [-6.878, -8.536, -14.726], [-2.823, -3.603, -14.635], [-7.329, -12.026, -13.197], [-9.305, -9.859, -13.146], [-7.653, -7.21, -13.07], [-3.501, -5.042, -13.072], [-5.116, -2.328, -13.013], [-4.706, -7.691, -13.035], [-0.371, -0.01, -13.029], [-8.645, -4.345, -12.899], [-2.292, -1.909, -12.674], [-5.7, -5.137, -12.598], [-6.499, -10.015, -12.591], [-9.908, -6.789, -12.487], [-6.116, -0.031, -11.204], [-6.627, -3.853, -11.09], [-10.693, -8.322, -11.103], [-5.171, -9.346, -10.478], [-8.016, -8.04, -10.474], [-7.437, -11.938, -10.486], [-1.656, -2.645, -10.32], [-5.684, -6.077, -10.023], [-2.001, -5.521, -10.056], [-6.044, -2.012, -9.518], [-10.182, -10.252, -9.405], [-7.934, -6.106, -8.419], [-3.785, -1.938, -8.379], [-7.862, -10.041, -8.34], [-3.857, -5.929, -8.3], [-8.191, -2.033, -8.249], [-4.278, -10.033, -8.156], [-7.987, -4.076, -7.041], [-3.944, -3.953, -7.016], [-3.986, -7.95, -7.004], [-4.045, -0.011, -6.979], [-7.993, -8.011, -6.987], [-0.143, -0.052, -6.952], [-10.005, -8.03, -5.7], [-1.955, -4.02, -5.691], [-5.993, -8.01, -5.686], [-5.978, -4.006, -5.723], [-10.098, -12.036, -5.723], [-6.106, -12.036, -5.632], [-10.03, -10.03, -4.14], [-2.006, -6.018, -4.14], [-6.018, -10.03, -4.14], [-6.018, -6.018, -4.14], [-6.018, -2.006, -4.14], [-2.006, -2.006, -4.14], [-8.024, -10.03, -2.588], [-8.024, -6.018, -2.588], [-4.012, -10.03, -2.588], [-4.012, -6.018, -2.588], [-4.012, -2.006, -2.588], [-8.024, -2.006, -2.588], [-8.024, -8.024, -1.294], [-8.024, -4.012, -1.294], [-4.012, -8.024, -1.294], [-4.012, -4.012, -1.294], [-8.024, -12.035, -1.294], [0.0, 0.0, -1.294], [-10.03, -8.024, 0.0], [-2.006, -4.012, 0.0], [-6.018, -8.024, 0.0], [-6.018, -4.012, 0.0], [-10.03, -12.035, 0.0], [-6.018, -12.035, 0.0], [-10.03, -10.03, 1.552], [-2.006, -6.018, 1.552], [-6.018, -10.03, 1.552], [-6.018, -6.018, 1.552], [-6.018, -2.006, 1.552], [-2.006, -2.006, 1.552], [-8.024, -10.03, 3.104], [-8.024, -6.018, 3.104], [-4.012, -10.03, 3.104], [-4.012, -6.018, 3.104], [-4.012, -2.006, 3.104], [-8.024, -2.006, 3.104], [-8.024, -8.024, 4.398], [-8.024, -4.012, 4.398], [-4.012, -8.024, 4.398], [-4.012, -4.012, 4.398], [-8.024, -12.035, 4.398], [0.0, 0.0, 4.398], [-10.044, -8.008, 5.622], [-1.975, -3.983, 5.744], [-6.009, -8.053, 5.616], [-6.034, -3.999, 5.716], [-9.995, -12.039, 5.759], [-6.046, -12.04, 5.747], [-6.077, -6.077, 7.156], [-9.991, -6.051, 7.214], [-10.029, -9.945, 7.228], [-6.099, -9.977, 7.245], [-5.949, -2.029, 7.348], [-1.926, -1.985, 7.373], [-4.045, -6.192, 8.652], [-8.074, -9.052, 8.705], [-4.054, -10.022, 8.724], [-8.011, -6.792, 8.7], [-3.941, -2.153, 8.878], [-7.926, -1.983, 8.897], [-3.95, -4.262, 9.911], [-11.892, -11.954, 10.018], [-4.105, -8.089, 10.031], [-8.219, -9.177, 11.102], [-7.526, -6.124, 11.051], [-6.028, -8.073, 11.49], [-5.912, -4.151, 11.469], [-2.162, -4.402, 11.546], [-4.11, -1.635, 11.583], [-10.019, -11.707, 11.573], [-8.192, -2.596, 11.596], [-1.768, -0.166, 11.611], [-10.402, -8.077, 11.657], [-4.212, -10.158, 12.547], [-4.228, -5.984, 12.553], [-9.31, -6.295, 12.599], [-9.427, -9.89, 12.936], [-5.516, -3.307, 13.546], [-5.819, -8.081, 13.676], [-1.404, -0.915, 13.655], [-8.186, -8.08, 13.902], [-7.085, -10.749, 13.986], [-7.119, -5.462, 14.114], [-6.643, -0.745, 14.131], [-2.631, -3.406, 14.18], [-2.914, -8.025, 14.453], [-4.87, -4.472, 15.6], [-4.795, -2.095, 15.592], [-10.899, -10.487, 15.604], [-4.946, -9.336, 15.638], [-4.86, -11.689, 15.622], [-4.947, -6.819, 15.669], [-6.851, -3.218, 15.641], [-8.897, -9.331, 15.678], [-2.836, -0.897, 15.649], [-2.871, -5.642, 15.703], [-8.898, -6.827, 15.735], [-0.79, -2.043, 15.692], [-6.9, -8.083, 15.739], [-8.859, -11.704, 15.836], [-8.859, -4.445, 15.911], [-4.154, -10.475, 17.657], [-8.207, -8.098, 17.74], [-4.18, -5.665, 17.686], [-8.13, -3.202, 17.752], [-4.152, -0.924, 17.703], [-6.851, -0.838, 17.653], [-6.872, -10.49, 17.623], [-2.88, -8.075, 17.766], [-6.873, -5.678, 17.669], [-2.84, -3.272, 17.678], [-5.567, -8.085, 17.711], [-9.599, -5.715, 17.775], [-5.545, -3.264, 17.671], [-1.532, -0.852, 17.689], [-9.601, -10.438, 17.728], [-4.87, -9.282, 19.697], [-8.882, -6.877, 19.753], [-4.865, -4.469, 19.686], [-0.848, -2.051, 19.721], [-8.874, -11.69, 19.683], [-4.865, -11.679, 19.674], [-8.886, -9.282, 19.742], [-4.87, -6.874, 19.707], [-8.872, -4.462, 19.721], [-4.86, -2.064, 19.701], [-10.886, -10.48, 19.759], [-6.873, -8.08, 19.756], [-2.866, -5.673, 19.781], [-6.848, -3.266, 19.763], [-2.846, -0.854, 19.74], [-6.872, -0.844, 21.124], [-6.876, -10.483, 21.125], [-2.881, -8.079, 21.175], [-6.871, -5.68, 21.144], [-2.868, -3.266, 21.134], [-4.217, -10.482, 21.871], [-8.224, -8.082, 21.89], [-4.222, -5.672, 21.88], [-8.213, -3.259, 21.856], [-4.21, -0.856, 21.847], [-5.568, -8.085, 22.658], [-9.566, -5.675, 22.626], [-5.562, -3.265, 22.612], [-1.54, -0.851, 22.605], [-9.575, -10.477, 22.632], [-5.564, -10.486, 23.992], [-9.578, -8.078, 24.018], [-5.569, -5.675, 23.992], [-1.552, -3.265, 23.934], [-5.577, -0.854, 23.945], [-11.587, -11.676, 24.034], [-7.576, -9.278, 24.042], [-3.554, -6.875, 24.032], [-7.56, -4.471, 24.037], [-3.562, -2.058, 24.005], [-3.561, -9.284, 24.056], [-7.572, -6.878, 24.053], [-3.564, -4.473, 24.017], [-7.566, -2.053, 24.014], [-7.568, -11.685, 23.992], [-6.863, -0.811, 25.999], [-6.88, -10.478, 25.976], [-2.889, -8.09, 26.024], [-6.856, -5.716, 26.041], [-2.822, -3.285, 25.95], [-5.591, -3.267, 26.118], [-1.543, -0.84, 26.12], [-9.598, -10.448, 26.203], [-5.57, -8.093, 26.263], [-9.547, -5.694, 26.175], [-4.25, -10.48, 26.066], [-8.234, -8.068, 26.054], [-4.274, -5.694, 26.01], [-8.292, -3.25, 25.968], [-4.313, -0.825, 25.956]]}}], "notes_on_the_results": {"notes": ["in cell 1 the two interfaces together are rich in the semiconductor's anions, as the search could choose among a face's endings and add atoms; a real contact with fewer to draw on could have another barrier", "in its cell the two crystals have mixed, so the interface isn't abrupt: the barrier there is that of the mixed layer found, and not of the contact's own crystal and face, and the interface energy includes the heat of that reaction, as far as this thin cell and short search let it go", "the search could add or remove atoms at the chemical potentials given, as if from a reservoir, and the interface energy includes what that gained; had the two crystals been their only source, with pure elements left over or the alloy's proportions shifted, the same cells would give −0.12 J/m², or less if those elements reacted in turn", "along (001) this ordered alloy is a stack of pure planes, and the search tried only three of each face's four endings, so which parent compound's layer meets the contact, and a surplus of up to a plane, may come from that limit or from only a slight preference"]}, "run_times": ["structure search with the learned potential PET-MAD (232 atoms): 1,479 s on 16 vCPUs (AMD EPYC).", "r²SCAN relaxation in our DFT code (232 atoms): 189 s on 60 vCPUs (AMD EPYC).", "r²SCAN single point in our DFT code (232 atoms): 647 s on 60 vCPUs (AMD EPYC)."]}